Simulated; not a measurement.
{"what": "The passage of one Ni atom through monolayer 1H-MoS₂ with two S vacancies, one in each face and as close as they can be, at 4% biaxial tension.", "series": ["Metals through monolayer 1H-MoS₂ with two S vacancies, one in each face and as close as they can be, at 4% biaxial tension (the metal changes)", "Ni through monolayer 1H-MoS₂ with two S vacancies, one in each face and as close as they can be, under biaxial tension (the strain changes)"], "method": "Plane-wave PAW DFT in our DFT code, with a smooth cutoff about 480 eV, Gaussian smearing of 0.01 eV, a dipole correction and a search for lower electronic states at each minimum and top. Structures, and every value that names no other method, are from r²SCAN+rVV10 on Γ alone, at its own lattice constant. The values of HSE06+rVV10, rev-vdW-DF2, RPBE are single points at those structures, and not their own minima or saddles. HSE06's rVV10 has our DFT code's own fitted damping. RPBE has no dispersion. Each value under energies includes the change that r²SCAN+rVV10 gave on a Γ-centred 3×3 k-mesh. The periodic cell is neutral, with one guest, and the sheet free-standing, with no substrate, metal film or field. Energies are static, with no zero-point or thermal terms, and with collinear spin and no spin–orbit coupling.", "search": "The learned potential PET-MAD-S 1.6 proposed the structures: it dropped the atom on up to ten spots of each face (or of one, where they're alike) and put it at 16 random places in the sheet, all within 2.5 Å of the defect's middle, and relaxed 13 ways through, of which 2 had their minima relaxed in DFT. The minima and tops given here were then relaxed in r²SCAN+rVV10, with every atom free and the cell fixed, the tops by a climbing elastic band. The atom was also dropped into the widest channel, and straight over the potential's best landing, in r²SCAN+rVV10 itself. The path is the lowest over all those hops, which may be joined through copies by symmetry. Hops that looked far lower than the highest weren't climbed. No path was tried on which the atom stays behind in place of one of the sheet's, so a lower route may exist.", "lab_check": "The barriers are unchecked, as we found no measured one for a metal's passage through a known opening. Against related measurements, mostly on supported sheets or bulk crystals, r²SCAN+rVV10 missed two of our marks. Taking a top under the free atom's energy plus 0.3 eV as passable, it gave 4 of 5 reported outcomes (3 of them inferred with DFT's help), but not the only one that was blocked, Au at bilayer silica. For K on graphene it gave a binding 46% (0.46 eV) stronger, and a height just over 7% lower, than those on graphite, against marks of 25% and 7%. It met our marks on 6 bond lengths in graphene's holes (1.2% off on average; 4 are EXAFS fits of N-doped carbon powders) and on adatoms' sites and magnetism (5 of 6 right, but not Co's site).", "known_errors": "The search can miss a lower path or minimum. A second one, with other random starts and twice the effort, moved 5 of 58 random cases' barriers by over 0.1 eV: one down by 0.4 eV (53%), and four up by 8 to 14%. Another learned potential led DFT to a barrier over 0.1 eV lower in 2 of 27 (by 4 to 5%), and to such a deeper minimum in 1 of 28 (by 7% of its binding). Cells about twice as large moved 10 barriers by 0.05 eV on average (1.5% of their mean, but 45% of the smallest), and their binding energies by up to 7%, though the cases that depend most on the k-mesh weren't among them. In 4 cases VASP, on the same structures, differed by up to 0.02 eV in the barrier (at most 8%) and up to 0.13 eV in the binding energy (29% of that one).", "definitions": "A minimum counts if the guest has pulled none of the sheet's atoms from its place and lies within 3.3 Å of the defect's axis, or else only where no other was found. A landing is the lowest such one that an atom dropped from that side relaxed into, which can lie within the sheet, or at which the proposed paths stopped at over 2.1 Å from the middle on that side, if the way from there has the same top. A barrier is the path's top over that landing, so it leaves out the energy to get away again afterwards. The binding energy is the free atom's and the empty sheet's, less that of the deepest minimum that counts, which needn't lie on the path. A height is over the sheet's middle plane, as that lies about the atom. The solid metal is fcc Ni.", "empty_sheet": {"cell": "Mo27S52", "unstrained_lattice_constant_A": 3.172, "faces_are_alike": true, "widest_straight_channel_radius_to_the_nuclei_A": 1.82, "cell_moment_muB": {"r²SCAN+rVV10": 0.0, "HSE06+rVV10": 0.0, "rev-vdW-DF2": 0.0, "RPBE": 0.0}, "highest_filled_and_lowest_empty_level_from_the_upper_vacuum_eV": {"r²SCAN+rVV10": [-5.85, -5.18], "HSE06+rVV10": [-6.15, -5.05]}, "about": "This is the lowest form that was found from starts near the plain cut. One whose atoms have hopped to other sites could be lower.", "largest_move_as_the_opening_relaxed_A": 0.15}, "free_atom_moment_muB": {"r²SCAN+rVV10": 2.0, "HSE06+rVV10": 2.0, "rev-vdW-DF2": 2.0, "RPBE": 2.0}, "outcome": "In r²SCAN+rVV10 the cell's moment is 0 μB at the upper landing and 2 at the top, so the barrier assumes that the spin changes freely on the way. In r²SCAN+rVV10 the opening holds the atom 0.9 eV more tightly than the perfect sheet does, so getting away costs more than passing.", "energies": {"barrier_from_above_eV": {"r²SCAN+rVV10": 0.35, "HSE06+rVV10": 0.31, "rev-vdW-DF2": 0.55, "RPBE": 0.67}, "binding_energy_eV": {"r²SCAN+rVV10": 4.31, "HSE06+rVV10": 3.7, "rev-vdW-DF2": 4.5, "RPBE": 3.7}, "top_over_the_free_atom_eV": {"r²SCAN+rVV10": -3.96, "HSE06+rVV10": -3.39, "rev-vdW-DF2": -3.95, "RPBE": -3.02}, "deepest_minimum_over_the_solid_metal_eV": {"r²SCAN+rVV10": 0.54}, "top_over_the_solid_metal_eV": {"r²SCAN+rVV10": 0.89}, "deepest_minimum_over_an_adatom_on_the_perfect_sheet_eV": {"r²SCAN+rVV10": -0.87, "HSE06+rVV10": -1.25, "rev-vdW-DF2": -0.92, "RPBE": -0.88}, "top_over_an_adatom_on_the_perfect_sheet_eV": {"r²SCAN+rVV10": -0.52, "HSE06+rVV10": -0.93, "rev-vdW-DF2": -0.37, "RPBE": -0.21}}, "agreement": {"barrier_from_above": "The 4 functionals span 0.36 eV (103% of r²SCAN+rVV10's value), and agree on the sign.", "binding_energy": "The 4 functionals span 0.80 eV (19% of r²SCAN+rVV10's value), and agree on the sign.", "top_over_the_free_atom": "The 4 functionals span 0.94 eV (24% of r²SCAN+rVV10's value), and agree on the sign."}, "rates": {"about": "log₁₀ of the passages a second of an atom at the upper landing, by Arrhenius's law with an assumed, and not calculated, attempt frequency of 10¹³ per second. It leaves out getting away on the far side, and the atom's leaving by easier ways.", "at_100_C": {"r²SCAN+rVV10": 8.3, "HSE06+rVV10": 8.8, "rev-vdW-DF2": 5.6, "RPBE": 4.0, "spread_in_decades": 4.9}, "at_400_C": {"r²SCAN+rVV10": 10.4, "HSE06+rVV10": 10.7, "rev-vdW-DF2": 8.9, "RPBE": 8.0, "spread_in_decades": 2.7}}, "landing_from_above": {"height_A": 1.64, "nearest_neighbours_A": {"Mo": [2.48, 2.48, 2.48]}, "guest_hirshfeld_moment_muB": 0.0, "guest_bader_charge_e": -0.06, "largest_move_of_a_sheet_atom_A": 0.1, "cell_moment_muB": {"r²SCAN+rVV10": 0.0, "HSE06+rVV10": 0.0, "rev-vdW-DF2": 0.0, "RPBE": 0.0}, "highest_filled_and_lowest_empty_level_from_the_upper_vacuum_eV": {"r²SCAN+rVV10": [-5.73, -5.05], "HSE06+rVV10": [-6.0, -4.9]}}, "top_of_the_path": {"height_A": 0.97, "nearest_neighbours_A": {"Mo": [2.33, 2.33, 2.36]}, "guest_hirshfeld_moment_muB": 0.55, "guest_bader_charge_e": -0.37, "largest_move_of_a_sheet_atom_A": 0.42, "cell_moment_muB": {"r²SCAN+rVV10": 2.0, "HSE06+rVV10": 0.0, "rev-vdW-DF2": 2.0, "RPBE": 2.0}, "highest_filled_and_lowest_empty_level_from_the_upper_vacuum_eV": {"r²SCAN+rVV10": [-5.81, -5.3], "HSE06+rVV10": [-6.13, -5.22]}, "energy_of_bending_the_sheet_alone_eV": 0.87}, "path": {"about": "From above to below, in r²SCAN+rVV10, without the finer mesh. Energies count from the landing from above, and the images' include the smearing's entropy.", "steps": [{"minimum_eV": 0.0, "height_A": 1.64, "nearest_neighbours_A": {"Mo": [2.48, 2.48, 2.48]}}, {"hop": "climbed", "top_eV": 0.32, "images_height_A": [1.64, 1.41, 0.97, 0.5, 0.0], "images_eV": [0.0, 0.18, 0.32, 0.26, 0.16], "images_cell_moment_muB": [0.0, 0.0, 2.0, 2.0, 0.0]}, {"minimum_eV": 0.16, "height_A": 0.0, "nearest_neighbours_A": {"Mo": [2.21, 2.21, 2.21]}}, {"hop": "climbed", "top_eV": 0.32, "images_height_A": [0.0, -0.2, -0.45, -0.71, -0.98, -1.25, -1.49, -1.64], "images_eV": [0.16, 0.22, 0.27, 0.29, 0.32, 0.28, 0.1, 0.0], "images_cell_moment_muB": [0.0, 0.0, 2.0, 2.0, 2.0, 2.0, 0.0, 0.0]}, {"minimum_eV": 0.0, "height_A": -1.64, "nearest_neighbours_A": {"Mo": [2.48, 2.48, 2.48]}}], "crosses_this_far_from_the_axis_A": 0.0}, "structures": {"about": "Cartesian positions in Å, from r²SCAN+rVV10, of the guest and of 24 of the sheet's atoms about its way.", "cell": [[14.847, 8.572, 0.0], [-14.847, 8.572, 0.0], [0.0, 0.0, 17.0]], "empty": ["Mo 3.23 -1.87 0.00", "Mo 1.52 0.88 0.00", "S 3.18 0.02 1.52", "S 3.18 0.02 -1.52", "Mo 4.91 0.96 0.00", "Mo -1.52 0.88 0.00", "Mo -3.28 3.77 0.00", "S -1.61 2.75 1.52", "S -1.61 2.75 -1.52", "Mo 0.00 3.73 0.00", "S 1.61 2.75 1.52", "S 1.61 2.75 -1.52", "Mo 3.28 3.77 0.00", "Mo -1.62 -4.73 0.00", "Mo -3.23 -1.87 0.00", "S -1.57 -2.77 1.52", "S -1.57 -2.77 -1.52", "Mo 1.62 -4.73 0.00", "Mo 0.00 -1.75 0.00", "S 1.57 -2.77 1.52", "S 1.57 -2.77 -1.52", "Mo -4.91 0.96 0.00", "S -3.18 0.02 1.52", "S -3.18 0.02 -1.52"], "landing_from_above": ["Ni 0.00 -0.01 1.63", "Mo 3.25 -1.88 0.00", "Mo 1.60 0.93 -0.01", "S 3.22 0.02 1.52", "S 3.23 0.01 -1.53", "Mo 4.93 0.95 0.00", "Mo -1.60 0.93 -0.01", "Mo -3.29 3.79 0.00", "S -1.63 2.78 1.52", "S -1.62 2.80 -1.53", "Mo 0.00 3.75 0.01", "S 1.63 2.78 1.52", "S 1.62 2.80 -1.53", "Mo 3.29 3.79 0.00", "Mo -1.64 -4.74 0.00", "Mo -3.25 -1.88 0.00", "S -1.59 -2.80 1.52", "S -1.61 -2.80 -1.53", "Mo 1.64 -4.74 0.00", "Mo 0.00 -1.85 -0.02", "S 1.59 -2.80 1.52", "S 1.61 -2.80 -1.53", "Mo -4.93 0.95 0.00", "S -3.22 0.02 1.52", "S -3.23 0.01 -1.53"], "top_of_the_path": ["Ni -0.12 -0.07 0.97", "Mo 3.27 -1.91 0.01", "Mo 1.75 1.01 0.04", "S 3.30 0.01 1.54", "S 3.28 0.01 -1.51", "Mo 4.97 0.95 0.01", "Mo -1.83 1.15 -0.04", "Mo -3.33 3.88 -0.02", "S -1.71 2.92 1.54", "S -1.68 2.95 -1.57", "Mo -0.01 3.79 0.01", "S 1.66 2.85 1.54", "S 1.65 2.84 -1.51", "Mo 3.31 3.83 0.01", "Mo -1.66 -4.80 -0.01", "Mo -3.27 -1.89 0.02", "S -1.60 -2.89 1.52", "S -1.65 -2.88 -1.53", "Mo 1.70 -4.82 -0.02", "Mo 0.09 -2.16 -0.04", "S 1.67 -2.94 1.54", "S 1.71 -2.93 -1.57", "Mo -4.99 0.96 -0.01", "S -3.30 0.06 1.52", "S -3.32 0.01 -1.53"]}, "run_times": ["relaxation with r²SCAN+rVV10 in our DFT code (3 atoms): 6 s on 8 vCPUs (AMD EPYC).", "starting structures, relaxed by the learned potential PET-MAD-S 1.6 (79 atoms): 63 s on 4 vCPUs (AMD EPYC).", "r²SCAN+rVV10 relaxations in our DFT code, with searches for lower electronic states, 21 runs (79 to 80 atoms): 168 to 1,253 s each on 16 vCPUs (AMD EPYC, Intel Xeon).", "a search for resting places and paths, by the learned potential PET-MAD-S 1.6 (80 atoms): 981 s on 8 vCPUs (AMD EPYC).", "r²SCAN+rVV10 climbing elastic band in our DFT code, with a search for lower electronic states at its top, 6 runs (80 atoms): 770 to 9,213 s each on 16 vCPUs (AMD EPYC, Intel Xeon).", "single points in our DFT code, with searches for lower electronic states, by r²SCAN+rVV10, rev-vdW-DF2, RPBE, 4 runs (1 to 80 atoms): 107 to 1,388 s each on 16 vCPUs (AMD EPYC, Intel Xeon).", "HSE06+rVV10 single point in our DFT code, started from r²SCAN+rVV10's, with searches for lower electronic states, 3 runs (79 to 80 atoms): 55 to 157 s each on one H100.", "single points in our DFT code, with searches for lower electronic states, by r²SCAN+rVV10 (79 atoms): 388 s on 16 vCPUs (Intel Xeon).", "HSE06+rVV10 single point in our DFT code, started from r²SCAN+rVV10's, with searches for lower electronic states (1 atoms): 30 s on one H200.", "r²SCAN+rVV10 relaxation of the solid metal in our DFT code (1 atoms): 8 s on 8 vCPUs (AMD EPYC)."]}